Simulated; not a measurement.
{"formula": "FrBe2(BO3)F2", "space_group": "R32", "property": "refractive index and optical absorption", "method": {"name": "r²SCAN by independent particles, moved to HSE06's gap, without excitons, local fields, phonons or spin–orbit coupling", "program": "dft", "known_error": "In our tests on 54 crystals with direct gaps over 1.2 eV, it missed the refractive index measured below the gap by 3% on average, while Abbe numbers were about a quarter too high, and absorption near the edge was often only half the measured."}, "notes": ["The onsets share the error of HSE06's gap. In our tests on 19 crystals other than halides to which it gave over 6 eV, HSE06 missed the measured gap, mostly an edge of absorption, by 0.65 eV on average, and was usually too narrow.", "The remaining notes are on the crystal's structure and ground state.", "Nearly all the compounds of Fr from which the hull is built are copies of like elements' compounds, so a missing competing phase is likelier than usual.", "The gap in r²SCAN is typically 20 to 30% too narrow, by our tests."], "structure": {"cell": {"a": 4.464, "c": 22.026}, "sites": [["Fr", "3a", 0, 0, 0], ["Be", "6c", 0, 0, 0.1915], ["B", "3b", 0, 0, 0.5], ["O", "9e", 0.6923, 0, 0.5], ["F", "6c", 0, 0, 0.2612]], "relaxed_in": "r²SCAN", "starting_structure": "a guess, made by putting other elements into another crystal's structure, with its cell estimated from like compounds, by learned potentials and a fit to DFT's volumes"}, "values": {"refractive_index_at_long_wavelengths": 1.53, "electronic_permittivity": 2.33, "refractive_index_at_589_nm": 1.54, "refractive_index_at_589_nm_by_polarisation": {"across c": 1.55, "along c": 1.51}, "birefringence_at_long_wavelengths": 0.039, "birefringence_at_589_nm": 0.04, "abbe_number": 88, "onset_of_direct_absorption_at_1_per_μm_eV": 8.02, "onset_above_band_gap_eV": 0.74, "onset_of_direct_absorption_at_10_per_μm_eV": 9.14, "direct_absorption_at_589_nm_per_μm": 0, "efficiency_of_an_ideal_solar_cell_0.5_μm_thick_by_direct_absorption_percent": 0.0}, "ground_state": {"method": "r²SCAN", "program": "dft", "energy_above_hull_meV_per_atom": 0, "magnetic_order": "none"}, "notes_on_the_results": {"notes": ["Every transition is moved up by 1.11 eV, which makes the least direct gap 7.31 eV, as in HSE06. That is also its band gap, to within 0.02 eV.", "The transition across r²SCAN's least direct gap, at Γ, is weak: its Kane energy 2|p|²/m is 0.05 eV, as a mean over polarisations (0.07 across c and 0.00 along c). That is summed over the 2 transitions within about 0.03 eV of the lowest. The first transition at that point whose mean Kane energy is 1 eV or more lies 0.69 eV higher.", "Direct absorption that is under 1 per μm, but can still matter in a thick piece, begins at the least direct gap of 7.31 eV.", "Some polarisation reaches 1 per μm at 8.01 eV, and at 8.60 eV all of them do, a spread of 0.59 eV. By axis, it is first reached at 8.01 eV across c and 8.60 eV along c.", "Up to 14 eV, the mean ε₂, smoothed by 0.1 eV, has peaks of 1.7 at 11.1 eV, 2.0 at 12.0 eV and 3.0 at 13.0 eV."]}, "run_times": {"this_property": ["HSE06 single point with band energies (9 atoms, 49 k-points, bands at 4 k-points): 15 s on 16 vCPUs (Intel Xeon).", "r²SCAN single point with independent-particle optics, 2 runs (9 atoms, 196 k-points): 19 s (1 k-point for the optics, 20 empty bands) and 9.0 min (30 empty bands, k·p interpolation between the k-points) on 4 vCPUs (Intel Xeon).", "Together these used 41 vCPU-minutes."]}}